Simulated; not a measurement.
{"formula": "SiO2", "space_group": "I-43m", "property": "band gap", "method": {"name": "HSE06, without phonons or spin–orbit coupling, but for the values that name the coupling", "program": "dft"}, "notes": ["The remaining notes are on the crystal's structure and ground state.", "A crystal with this formula and space group has been made, but this one began from another, predicted structure, and needn't have the same arrangement of atoms."], "caution": "The crystal's structure or ground state is in some doubt; see the notes after the results.", "values": {"band_gap_eV": 7.49, "gap_type": "indirect", "valence_top_at": "H", "conduction_bottom_at": "Γ", "least_direct_gap_eV": 7.66, "least_direct_gap_at": "Γ", "band_gap_with_spin_orbit_eV": 7.49}, "measured": ["Measured on SiO2 (phase not stated): band gap 9.0 eV (indirect).", "Measured on SiO2 (amorphous, fused silica): band gap 9.0 eV (298 K).", "Measured on SiO2 (phase not stated): band gap 9.0 eV (300 K).", "Measured on SiO2 (P42/mnm): optical gap 8.75 eV (single crystal, 290 K, optical absorption threshold)."], "structure": {"cell": {"a": 8.773}, "sites": [["Si", "12d", 0.25, 0.5, 0], ["O", "24g", 0.1452, 0.1452, 0.4596]], "relaxed_in": "r²SCAN", "starting_structure": "a calculated one from the Open Quantum Materials Database"}, "ground_state": {"method": "r²SCAN", "program": "dft", "energy_above_hull_meV_per_atom": 16, "band_gap_eV": 6.52, "magnetic_order": "none"}, "notes_on_the_results": {"notes": ["Spin–orbit coupling doesn't change the gap in r²SCAN on this structure, and so is taken not to change HSE06's.", "The remaining notes are on the crystal's structure and ground state.", "The crystal lies 16 meV per atom above another structure of this formula, a measured one (COD 9005017) in space group P3_221."], "on_the_method": {"known_error": "In our tests on 19 crystals other than halides to which it gave over 6 eV, HSE06 missed the measured gap, mostly an edge of absorption, by 0.65 eV on average, and was usually too narrow."}}, "run_times": {"this_property": ["HSE06 single point with band energies (18 atoms, 3×3×3 k-mesh, bands at 3 k-points): 19 s on 16 vCPUs (Intel Xeon).", "r²SCAN+SOC single point with band energies (18 atoms, 3×3×3 k-mesh, with a search for the band edges over many further k-points): 30 s on 16 vCPUs (Intel Xeon).", "Together these used 13 vCPU-minutes.", "Of these, the runs added for a study of the band edges with spin–orbit coupling (methods run: r²SCAN+SOC) used 8.0 vCPU-minutes.", "A calculation may also rest on runs that weren't added for it."]}}